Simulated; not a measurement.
{"formula": "RbCoFe2Br8", "space_group": "P1", "property": "effective masses", "method": {"name": "r²SCAN+U+rVV10 without spin–orbit coupling or phonons, as the bare bands' conductivity masses, averaged over each edge's carriers at 300 K", "program": "The DFT code and BoltzTraP2 26.3.1"}, "notes": ["A carrier's mass is the harmonic mean over directions.", "The distance to the next band is the least at one k-point, among the states within 0.1 eV of the edge.", "A density-of-states mass is that of one band with both spins which would hold as many carriers.", "The moments are held in their order, which a real crystal may have lost at 300 K. Another order, even of nearly the same energy, can halve or double a heavy mass.", "Values are capped at 50 mₑ. A heavier mass is only rough, and the interpolation's noise can make it far too light.", "These masses can depend strongly on the U, and with the same U two codes differed by a quarter in one of our tests. Real carriers in such a crystal may hop as small polarons, which are left out.", "Coordinates of k are in the reciprocal axes of the conventional cell.", "The remaining notes are on the crystal's structure and ground state.", "In our tests on five chlorides and bromides, the gap in r²SCAN with a U was up to 1.5 eV too narrow.", "r²SCAN+U+rVV10 can choose the wrong magnetic order, or give one to a crystal that really has none.", "With a U, an order of the d orbitals can distort a crystal far more than it really does."], "caution": "Some of these results are doubtful; see the notes after them.", "structure": {"cell": {"a": 6.454, "b": 6.498, "c": 9.558, "alpha": 82.96, "beta": 82.58, "gamma": 69.48}, "sites": [["Rb", "1a", 0, 0, 0], ["Co", "1a", 0.9943, 0.0002, 0.5169], ["Fe", "1a", 0.3975, 0.3963, 0.3025], ["Fe", "1a", 0.6288, 0.6297, 0.7196], ["Br", "1a", 0.2181, 0.7276, 0.7048], ["Br", "1a", 0.2436, 0.2459, 0.5094], ["Br", "1a", 0.2807, 0.7872, 0.3044], ["Br", "1a", 0.3242, 0.3133, 0.088], ["Br", "1a", 0.685, 0.6772, 0.9548], ["Br", "1a", 0.727, 0.2199, 0.7074], ["Br", "1a", 0.7669, 0.7676, 0.4904], ["Br", "1a", 0.7912, 0.2823, 0.3057]], "relaxed_in": "r²SCAN+U+rVV10 (U = 2.3 eV on Co and 2.5 eV on Fe)", "starting_structure": "a calculated one from the Alexandria database"}, "values": {"electron_mass_mₑ": 6.9, "electron_masses_by_direction_mₑ": {"along [1−10]": 2.7, "along [110]": 18, "normal to the ab plane": "over 50"}, "electron_density_of_states_mass_mₑ": 7.9, "effective_density_of_conduction_states_at_300_K_per_cm3": 5.6e+20, "conduction_bottom_at": "near k = (0.31, −0.22, 0.09)", "distance_to_the_next_conduction_band_of_its_spin_eV": 0.05, "distance_to_the_conduction_bottom_of_the_other_spin_eV": 1.11, "hole_mass_mₑ": 9.0, "hole_masses_by_direction_mₑ": {"along [1−10]": 3.3, "along [110]": 35, "normal to the ab plane": "over 50"}, "hole_density_of_states_mass_mₑ": 7.9, "effective_density_of_valence_states_at_300_K_per_cm3": 5.6e+20, "valence_top_at": "near k = (0.31, −0.22, 0.09)", "distance_to_the_next_valence_band_of_its_spin_eV": 0.68, "distance_to_the_valence_top_of_the_other_spin_eV": 0.4}, "ground_state": {"method": "r²SCAN+U+rVV10", "program": "dft", "energy_above_hull_meV_per_atom": 79, "magnetic_order": "ferrimagnetic", "kind_of_order_is_decided_in_this_method": false}, "notes_on_the_results": {"notes": ["Electrons, whose edge lies at a point near k = (0.31, −0.22, 0.09): 2.69 mₑ along [1−10], 17.5 along [110] and 310 normal to the ab plane, with a harmonic mean of 6.95. Their density-of-states mass, that of one band with both spins which would hold as many carriers as all their valleys do, is 7.89 mₑ. At the edge's own wavevector, the next band of its spin lies 0.22 eV higher. Among the states within 0.1 eV of the edge, that vertical distance falls to about 0.05 eV. The other spin's edge lies about 1.11 eV higher.", "Holes, whose edge lies at a point near k = (0.31, −0.22, 0.09): 3.32 mₑ along [1−10], 35.1 along [110] and 230 normal to the ab plane, with a harmonic mean of 8.98. Their density-of-states mass, that of one band with both spins which would hold as many carriers as all their valleys do, is 7.92 mₑ. At the edge's own wavevector, the next band of its spin lies 0.98 eV lower. Among the states within 0.1 eV of the edge, that vertical distance falls to about 0.68 eV. The other spin's edge lies about 0.40 eV lower.", "HSE06 puts the conduction bottom at zone-boundary point k = (0.5, 0.5, 0.5), so the electrons' masses may differ from these.", "HSE06 puts the valence top near k = (0.29, −0.19, 0.24), so the holes' masses may differ from these.", "The remaining notes are on the crystal's structure and ground state.", "The crystal's structure is within 0.1 Å of space group Cm.", "The crystal's relaxation began in space group C2/m with 12 atoms in the primitive cell, and didn't keep that symmetry.", "The magnetic order is undecided, since the lowest states are too close to rank with confidence."], "on_the_method": {"known_error": "We have no test on magnets or on bands as narrow as its electrons' and holes', whose masses depend strongly on the functional and the U, and whose real carriers often hop as small polarons."}}, "run_times": {"this_property": ["r²SCAN+U+rVV10 single point with band energies, 5 runs (12 atoms, 120 k-points, spin-polarised): from 29 s (bands at 2 k-points) to 2.2 min (bands at 320 k-points) on 16 vCPUs (Intel Xeon), summing to 7.0 min.", "BoltzTraP2, band interpolation and Boltzmann transport (12 atoms, 7 bands, 337 irreducible k-points): 4 s on 4 vCPUs (Intel Xeon).", "Together these used 1.9 vCPU-hours."]}}